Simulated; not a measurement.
{"formula": "RbK2Mn2F7", "space_group": "I4/mmm", "property": "lattice thermal conductivity", "of": {"temperature_K": 300}, "method": {"name": "the phonons' Boltzmann equation with three-phonon, four-phonon and isotope scattering but none by spins, and wave-like tunnelling between branches, on forces from r²SCAN+U", "program": "The DFT code, phono3py 4.13 and FourPhonon 1.3, with our own scripts for the force constants", "known_error": "In our tests near 300 K, some in PBEsol, crystals that were too anharmonic for this method or had imaginary modes came out at 0.3 to 4 times the measured value."}, "notes": ["The crystal is taken as perfectly ordered, and any mixing of its elements on one kind of site, as in a solid solution, would usually lower the conductivity, and greatly if their masses differ widely.", "An element's sites are numbered in the order in which the structure lists them.", "Wavevectors q are in the reciprocal axes of the conventional cell.", "The remaining notes are on the crystal's structure and ground state.", "In our tests on five chlorides and bromides, the gap in r²SCAN with a U was up to 1.5 eV too narrow. We have tested no fluoride, whose gap may be several eV too narrow.", "r²SCAN+U can choose the wrong magnetic order, or give one to a crystal that really has none."], "caution": "Some of these results are doubtful; see the notes after them.", "values": {"conductivity_W_per_m_K": null}, "structure": {"cell": {"a": 4.213, "c": 21.635}, "sites": [["Rb", "2a", 0, 0, 0], ["K", "4e", 0, 0, 0.1855], ["Mn", "4e", 0, 0, 0.4008], ["F", "2b", 0, 0, 0.5], ["F", "4e", 0, 0, 0.3044], ["F", "8g", 0, 0.5, 0.0986]], "relaxed_in": "r²SCAN+U (U = 1.7 eV on Mn)", "starting_structure": "a calculated one from the Materials Project"}, "ground_state": {"method": "r²SCAN+U", "program": "dft", "energy_above_hull_meV_per_atom": 0, "magnetic_order": "antiferromagnetic"}, "notes_on_the_results": {"notes": ["The conductivity isn't settled, since at 300 K the calculated widths of its phonons are on average 21.5% of their frequencies, counting none as over 100%, and we trust this perturbation theory only up to 8%. Without four-phonon scattering, whose calculated rates are unsure once they are so high, the mean width would be 8.4%. The fitted force constants give no imaginary phonon.", "The solution itself came to 1.15 W/(m K), as a mean over directions. That and the figures below may be far off, and count as no values. In our tests, crystals that were too anharmonic mostly came out at 0.4 to 0.9 times their measured conductivities, but CuI at 4 times. The force constants were fitted to the forces in 40 randomly displaced supercells, with Born charges found by perturbation theory with PBEsol+U, on the crystal as relaxed in that, with a U of 3.9 eV on Mn.", "By direction, the solution came to 1.27 W/(m K) in the plane of a and b, and 0.90 along c.", "The forces are those of the antiferromagnetic state that was calculated, at 0 K. Its spins then have less symmetry than the crystal, so the fit averages the force constants over their domains, and misses the harmonic forces by 0.6%. Heat that the spins carry is left out, and so is their scattering of phonons. That scattering would lower the lattice's part, above all where the spins are disordered. In our test at 300 K, MnF₂, MnO and MnTe, and NiO and Fe₂O₃ with a U, came out at 0.7 to 1.4 times their measured conductivities, but Cr₂O₃ at 3.4 times.", "The heat capacity is 2.37 MJ/(m³ K). In displacements as large as classical thermal motion's, the cubic forces are 24% of the harmonic ones. The strongest bonds set that figure, which says little of a loosely held atom. Over all the modes, most of which carry little heat, the phonons' widths are on average 21.5% of their frequencies, and would be 8.4% without four-phonon scattering. Four-phonon collisions make 29% of the scattering of those that carry the heat.", "Half of the heat is carried by phonons below 103 cm⁻¹, and nine tenths below 338, in a spectrum that reaches 491. Half is carried by free paths of over 1.4 nm, in modes that hold 2.2% of the heat capacity. Half is carried by phonons that are faster than 2.4 km/s, and half by those that live longer than 0.55 ps. These medians follow whichever modes still carry the heat, so more scattering can raise them.", "By frequency, in steps of 50 cm⁻¹ from zero, the shares of the heat are 40, 10, 7, 11, 13, 7, 3 and 7%, with 2% above 400. By branch, counted from the lowest at each wavevector, the first 6 carry 12, 18, 16, 1, 1 and 0%, and the other 30 together 52%.", "These are the 8 modes with the largest shares of the heat on this mesh of 726 wavevectors, each with its number of equivalent wavevectors, its frequency, speed and lifetime, and their joint share: branch 3 at q = (1/11, 0, 0), ×4, 38 cm⁻¹, 4.9 km/s, 5.5 ps, 4.7%; branch 3 at q = (1/11, 0, 1/3), ×8, 43 cm⁻¹, 4.5 km/s, 3.5 ps, 3.9%; branch 3 at q = (0, 0, 1/3), ×2, 27 cm⁻¹, 5.1 km/s, 12 ps, 3.3%; branch 2 at q = (1/11, 0, 1/3), ×8, 25 cm⁻¹, 2.9 km/s, 6.8 ps, 3.1%; branch 1 at q = (1/11, 0, 0), ×4, 17 cm⁻¹, 2.5 km/s, 13 ps, 2.7%; branch 1 at q = (0, 0, 1/3), ×2, 12 cm⁻¹, 2.3 km/s, 41 ps, 2.4%; branch 2 at q = (0, 0, 1/3), ×2, 12 cm⁻¹, 2.3 km/s, 41 ps, 2.4%; branch 1 at q = (1/11, 0, 1/3), ×8, 22 cm⁻¹, 2.4 km/s, 6.0 ps, 1.9%. The modes nearest Γ also stand for the longer waves that the mesh misses, so their shares, and those of the lowest frequencies, depend on the mesh. The four-phonon rates are sampled at random, so the lifetime and share of a mode that is scattered mostly that way can be far off.", "It would be 40% higher without four-phonon scattering, the same with one isotope of each element, and the same by relaxation times, which treat every collision as resisting the flow. Tunnelling between modes gives 39% of it, or 0.45 W/(m K), which is left out of the shares of the heat above. Our own correction for the longest sound waves, which phono3py's mesh samples poorly, gives 6% of the conductivity. In grains of 100 nm, whose walls scatter every phonon, it is 1.08 W/(m K), or 94% as much. That includes 0.45 W/(m K) of tunnelling, which was calculated again with the walls' scattering added to the modes' widths. Of the heat in those grains, tunnelling aside, half is carried below 138 cm⁻¹ and nine tenths below 349, and the lowest three branches carry 40%. With tunnelling, the conductivity within such a grain is 1.22 W/(m K) along a, 1.22 along b and 0.80 along c. Tunnelling isn't calculated again for the mean values without four-phonon scattering and with one isotope of each element, but is held at 0.45 W/(m K).", "By the fitted force constants, the lowest optical mode at Γ is 62 cm⁻¹, moving the atoms mostly perpendicular to c, with 46% of its kinetic energy on K, 28% on Mn and 26% on F (24% on F3); and the lowest mode of the waves that double the cell, at q = (1/2, 1/2, 0), is 28 cm⁻¹, with 76% of its kinetic energy on F (49% on F2 and 21% on F3) and 24% on K. Under 40 cm⁻¹ the fit can be off by tens of cm⁻¹, and can hide a weak instability. A mode can be low because its atoms are heavy, so these shares needn't show which atom is held most loosely.", "At 300 K its phonons are strongly damped. Heat then also shifts their frequencies, which is left out, and can change the value by a third or more.", "A separate calculation of its harmonic spectrum, by frozen waves, found no imaginary mode at its own wavevectors."]}, "run_times": {"this_property": ["Drawing of randomly displaced supercells: 2 s on 4 vCPUs (AMD EPYC).", "r²SCAN+U single point, 44 runs (spin-polarised): from 14 s (72 atoms, 2 k-points) to 76 s (120 atoms, 6 k-points) on 16 vCPUs, summing to 24 min.", "PBEsol+U single point (24 atoms, 32 k-points, spin-polarised): 15 s on 4 vCPUs (AMD EPYC).", "PBEsol+U single point (24 atoms, 100 k-points, spin-polarised): 14 s on 16 vCPUs (AMD EPYC).", "PBEsol+U relaxation (24 atoms, 32 k-points, spin-polarised, 4 steps): 16 s on 16 vCPUs (AMD EPYC).", "PBEsol+U single point with band energies, 2 runs (24 atoms, 100 k-points, spin-polarised): 20 s (bands at 25 k-points) and 31 s (bands at 75 k-points) on 16 vCPUs (AMD EPYC).", "PBEsol+U DFPT permittivity and Born charges with their ground state (24 atoms, 36 k-points, spin-polarised): 2.8 min on 16 vCPUs (AMD EPYC).", "phono3py and FourPhonon, phonon Boltzmann transport with three-phonon scattering and randomly sampled four-phonon processes, after a fit of force constants to given forces (12 atoms, 726 three-phonon q-points): 3.7 min on 16 vCPUs (Intel Xeon).", "Together these used 8.5 vCPU-hours."]}}